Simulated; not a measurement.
{"formula": "PbCuAsS3", "space_group": "Pmn2_1", "property": "relaxed structure and ground state", "method": {"name": "MS2", "program": "VASP 6.6.1", "in_general": "The crystal is relaxed with density functional theory in VASP, a plane-wave PAW code, using MS2, a meta-GGA functional, with spin. DFT starts from a learned potential's guess (PET-MAD or PET-OMat) where that lies near the starting structure, and from the starting structure too where the guess goes far. A few collinear magnetic orders are tried wherever a moment survives, and the relaxation keeps the starting symmetry unless such an order lowers it. All this is at 0 K, for perfectly ordered crystals, without zero-point energy, spin–orbit coupling, a Hubbard U or long-range dispersion forces. VASP gives the energies, forces and stresses, and our own optimiser moves the atoms and the cell, with the stress corrected for the finite cutoff. In our tests, runs on one structure settled in states up to 0.17 eV per atom apart, and volumes were up to 8% too small.", "caveats": ["Spin–orbit coupling, which is left out, may narrow or close this gap. In our tests on 186 insulators with lead, pooled over methods from PBE and r²SCAN to hybrids and G₀W₀, it took 0.3 eV off the gap in the median, and up to 1.4."]}, "structure": {"cell": {"a": 7.615, "b": 8.063, "c": 8.765}, "sites": [["Pb", "2a", 0, 0.0589, 0], ["Pb", "2a", 0, 0.423, 0.3089], ["Cu", "4b", 0.2376, 0.221, 0.7441], ["As", "2a", 0, 0.0041, 0.4721], ["As", "2a", 0, 0.5644, 0.8904], ["S", "2a", 0, 0.2507, 0.5923], ["S", "2a", 0, 0.7204, 0.1096], ["S", "4b", 0.2224, 0.0573, 0.3073], ["S", "4b", 0.2272, 0.3948, 0.9539]], "relaxed_in": "MS2", "starting_structure": "a measured one from the Crystallography Open Database", "before_relaxation": {"space_group": "Pmn2_1", "cell": {"a": 7.634, "b": 8.076, "c": 8.737}, "sites": [["Pb", "2a", 0, 0.0537, 0], ["Pb", "2a", 0, 0.421, 0.3134], ["Cu", "4b", 0.2411, 0.2257, 0.7348], ["As", "2a", 0, 0.0041, 0.4646], ["As", "2a", 0, 0.5632, 0.8809], ["S", "2a", 0, 0.2515, 0.5863], ["S", "2a", 0, 0.722, 0.0997], ["S", "4b", 0.2247, 0.0587, 0.3013], ["S", "4b", 0.2294, 0.3958, 0.9507]]}}, "values": {"volume_Å3_per_atom": 22.43, "density_g_per_cm3": 5.45, "formation_energy_eV_per_atom": -0.301, "band_gap_eV": 0.94, "least_direct_gap_eV": 0.94, "magnetic_order": "none"}, "measured": ["Measured at an unlisted temperature: a = 7.634 Å, b = 8.076 Å and c = 8.737 Å (Edenharter et al., Zeitschrift für Kristallographie 131, 397, 1970; COD 9008199). The relaxed volume is 0.1% smaller. In the measured cell, the relaxed fractional coordinates put every atom within 0.09 Å of its measured place. One Pb atom's 2 nearest Cu in the measured crystal lie at a mean of 3.27 Å, and in the relaxed one the same atoms lie at a mean of 3.16 Å. Either the calculation or the measurement may be at fault, since published coordinates are often much less sure than the cell."], "notes_on_the_results": {"notes": ["Relaxed PbCuAsS₃: space group Pmn2_1, 24 atoms in the primitive cell, 22.43 Å³ per atom, 5.45 g/cm³", "Neighbours: Pb1 has 7 S at 2.86 to 3.24 Å and 2 Cu at 3.16 Å. Pb2 has 6 S (4 at 2.84 to 2.97 and 2 at 3.40 Å) [2 more S at 3.57 Å]. Cu has 4 S at 2.26 to 2.37 Å and 1 Pb at 3.16 Å [CuS₄ tetrahedron, angles 102 to 113°]. As1 and As2 have 3 S at 2.25 to 2.30 Å [AsS₃ trigonal pyramid]. S1 has 1 As at 2.25 Å, 2 Cu at 2.26 Å and 1 Pb at 2.85 Å. S2 has 1 As at 2.30 Å, 2 Cu at 2.37 Å and 2 Pb at 2.89 and 2.97 Å. S3 has 1 As at 2.27 Å, 1 Cu at 2.33 Å (As–S–Cu 94°) and 3 Pb (1 at 2.86, 1 at 3.18 and 1 at 3.40 Å). S4 has 1 As at 2.27 Å, 1 Cu at 2.31 Å (As–S–Cu 101°) and 2 Pb at 2.84 and 3.24 Å. The shortest Cu–Cu distance is 3.62 Å, Pb–As 3.67 Å and Pb–Pb 3.99 Å.", "Formation energy: −0.301 eV per atom, from fcc Pb (space group Fm-3m), fcc Cu (space group Fm-3m), grey As (space group R-3m) and orthorhombic S₈ (space group Fddd).", "Magnetism: no moments survive from a start with parallel spins.", "Band gap (MS2): 0.94 eV, direct, at Γ. Spin–orbit coupling, which is left out, may narrow or close this gap. In our tests on 186 insulators with lead, pooled over methods from PBE and r²SCAN to hybrids and G₀W₀, it took 0.3 eV off the gap in the median, and up to 1.4."]}, "run_times": {"this_calculation": ["The learned potential PET-MAD, first guess at the structure, which DFT may not use (24 atoms): 19 s on 4 vCPUs (AMD EPYC).", "VASP, MS2 single point, 3 runs (24 atoms): from 8.1 min (54 k-points) to 12 min (8 k-points, spin-polarised, light settings) on 16 vCPUs (AMD EPYC), summing to 30 min.", "The learned potential PET-OMat, finite-difference Hessian to precondition DFT's relaxation, 2 runs (24 atoms): 10 to 11 s each on 4 vCPUs.", "VASP, MS2 relaxation, 2 runs (24 atoms): 14 min (3×3×3 k-mesh, 3 steps) and 25 min (8 k-points, 5 steps) on 16 vCPUs (AMD EPYC).", "VASP, MS2 single point with band energies (24 atoms, 54 k-points, bands at 74 k-points): 26 min on 16 vCPUs (AMD EPYC).", "Together these used 25 vCPU-hours."]}}